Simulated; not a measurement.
{"reaction": "Be(NMe2)2 → BeH(NMe2) + MeN=CH2", "what": "β-Hydride elimination from NMe2 in bis(dimethylamido)beryllium, in the gas", "ligands": {"NMe2": "dimethylamido"}, "about": "Each species is calculated as one uncharged molecule in vacuum, in its lowest form found, whatever its form in a real solid, liquid or vapour. Molecules are chosen to fill series, and some have never been made.", "series": ["β-Hydride elimination from NMe2 in M(NMe2)2, in the gas", "β-Hydride elimination from X in BeX2, in the gas"], "method": {"program": "The DFT code, in Gaussian basis sets, with all electrons and scalar relativity (X2C).", "structures": "Shapes, conformers and spins were searched with the learned potential OrbMol-v2. The lowest few of each spin were then relaxed in PBE0-D3(BJ), which also gave the harmonic vibrations. That used x2c-TZVPPall on C and H, and the energies' basis on other atoms.", "energies": "Single points on those structures, each with a search for lower electronic states, in x2c-TZVPPall (quadruple zeta from K on) with added diffuse functions, and with no counterpoise correction. Open shells are unrestricted, and so is a singlet where that lowers it. Each species has the spin that is lowest in ωB97M-V, which is the main method. ωB97M(2) is a double hybrid.", "CCSD(T)": "On restricted Hartree–Fock orbitals, in x2c-TZVPPall, plus MP2's change on going to x2c-QZVPPall with added diffuse functions. Hf to Hg instead have cc-pwCVTZ-PP and cc-pwCVQZ-PP, with core potentials. The valence is correlated, with any shells just under it, and the rest is frozen. It isn't extrapolated to a complete basis.", "thermal_terms": "An ideal gas at 1 bar, of rigid rotors with PBE0-D3(BJ)'s unscaled harmonic vibrations. The entropy of modes under about 100 cm⁻¹ is damped by Grimme's formula. Only one conformer counts, so entropies and free energies of floppy molecules are rough. All the methods share these terms, and the spin–orbit shift.", "charges_and_bond_orders": "Intrinsic charges and spin populations come from the DFT code's own form of intrinsic atomic orbitals, and bond orders are Wiberg–Mayer indices in similar orbitals.", "spin_orbit_coupling": "Only degenerate radicals' first-order lowering is counted, from their PBE0 orbitals, or for a free atom from the DFT code's built-in PBE atom."}, "check_against_measurements": "This kind of step is unchecked, as the check had no such case. On 16 measured enthalpies of reductive elimination (of H2, CH4, SiH4 or a halogen, mostly from groups 13 and 14), ωB97M-V is off by a mean of 11 kJ/mol (3.7%), and passes the marks that were set beforehand.", "check_of_the_search": "Of 139 random reactions that were searched again, with 2.5 times the effort and other random starts, 0 of 263 species and 2 of 32 saddles came out over 4 kJ/mol lower. The largest fall in a barrier was 41 kJ/mol (13%). The reaction enthalpies moved by a mean of 0.1 kJ/mol (0.04%). That leaves out 1 whose repeat hadn't ended.", "products_less_reactants": {"enthalpy_at_298_K_kJ_per_mol": {"ωB97M-V": 183.4, "PBE0-D3(BJ)": 196.6, "r²SCAN-D4": 189.6, "ωB97M(2)": 183.6, "CCSD(T)": 183.9}, "agreement": "The 5 values agree on its sign. They span 13 kJ/mol, or 7% of ωB97M-V's.", "its_parts_kJ_per_mol": {"ωB97M-V electronic energy": 202.8, "spin–orbit shift": 0.0, "PBE0-D3(BJ) zero-point energy": -20.8, "heating to 298 K": 1.4}, "PBE0-D3(BJ)_entropy_at_298_K_J_per_mol_K": 171, "ωB97M-V_Gibbs_energy_at_1_bar_kJ_per_mol": {"298 K": 132, "500 K": 96, "700 K": 59}, "D3(BJ)_dispersion's_part_of_PBE0's_value_kJ_per_mol": 7.8}, "barrier": {"path": "One step, in the reactant's spin, in which a hydrogen moves from the ligand's β carbon to the centre, through a four-membered ring. No other mechanism was searched, and one may be faster.", "search": "It's the lowest found in 24 tries with the learned potential OrbMol-v2, refined in PBE0-D3(BJ). It was followed downhill to both sides in PBE0-D3(BJ) too.", "check_against_measurements": "This reaction counts as unchecked, as the check had too few cases like it. A check on 9 measured activation energies (of β-hydride elimination from alkyls of B, Al and Ga, and of the decay of SiH4, Si2H6 and GeH4) missed its marks, as only 5 gave a saddle in PBE0. With ωB97M-V added for such saddles, 9 of the same cases give one, and ωB97M-V is off by a mean of 10 kJ/mol (6.3%), and most on Si2H6, whose saddle lies under its products. Its changes between like molecules are 83% off, and too few are clear for a verdict.", "notes": ["In enthalpy the saddle lies below the separate products, so parting those takes more than this barrier."], "from_the_separate_reactants_to_the_saddle_without_tunnelling": {"enthalpy_at_298_K_kJ_per_mol": {"ωB97M-V": 168.1, "PBE0-D3(BJ)": 166.7, "r²SCAN-D4": 155.7, "ωB97M(2)": 170.9, "CCSD(T)": 169.8}, "agreement": "The 5 values agree on its sign. They span 15 kJ/mol, or 9% of ωB97M-V's.", "its_parts_kJ_per_mol": {"ωB97M-V electronic energy": 183.6, "spin–orbit shift": 0.0, "PBE0-D3(BJ) zero-point energy": -14.1, "heating to 298 K": -1.5}, "PBE0-D3(BJ)_entropy_at_298_K_J_per_mol_K": 6, "ωB97M-V_Gibbs_energy_at_1_bar_kJ_per_mol": {"298 K": 166, "500 K": 164, "700 K": 162}, "D3(BJ)_dispersion's_part_of_PBE0's_value_kJ_per_mol": -3.7}, "saddle_in_PBE0-D3(BJ)": {"imaginary_wavenumber_cm⁻¹": 215, "breaking": [{"bond": "C–H", "length_Å": 2.068, "order": 0.19}, {"bond": "Be–N", "length_Å": 1.781, "order": 0.15}], "forming": [{"bond": "Be–H", "length_Å": 1.406, "order": 0.35}], "moving_hydrogen's_intrinsic_charge_e": -0.54, "centre's_intrinsic_charge_e": 1.51, "atoms_Å": "Be 0.000 0.000 0.000; C -0.308 1.935 1.843; N -0.382 0.496 1.667; C -1.529 -0.009 1.350; H 0.008 2.148 2.866; H -1.270 2.430 1.663; H 0.441 2.357 1.172; H -1.191 -0.349 -0.662; H -2.436 0.592 1.241; H -1.659 -1.086 1.361; C 2.548 0.605 0.248; N 1.406 0.236 -0.540; C 1.736 0.119 -1.935; H 3.370 -0.117 0.134; H 2.955 1.588 -0.043; H 2.294 0.644 1.308; H 0.859 -0.180 -2.512; H 2.105 1.068 -2.353; H 2.525 -0.629 -2.107"}}, "rates": {"method": "Transition-state theory for this one path, with no tunnelling or recrossing. It's capped where the step or its reverse would outrun the collisions of hard spheres 5 Å across. It's the forward rate alone, in the high-pressure limit, so a small molecule at a reactor's pressure can be far slower, and a surface far faster. The rates aren't checked against measurements, and an error of 10 kJ/mol changes one 8-fold at 300 °C. The methods share their entropies, whose error can be tenfold too, and isn't in the spread.", "200 °C": {"log10_of_the_rate_per_s": {"ωB97M-V": -5.2, "PBE0-D3(BJ)": -5.0, "r²SCAN-D4": -3.8, "ωB97M(2)": -5.5, "CCSD(T)": -5.4}, "spread_across_methods_in_powers_of_ten": 1.7, "in_ωB97M-V": {"set_by": "the saddle", "ΔH_kJ_per_mol": 168, "log10_of_the_prefactor_of_exp(−ΔH/RT)_per_s": 13.3}}, "300 °C": {"log10_of_the_rate_per_s": {"ωB97M-V": -1.8, "PBE0-D3(BJ)": -1.7, "r²SCAN-D4": -0.7, "ωB97M(2)": -2.1, "CCSD(T)": -2.0}, "spread_across_methods_in_powers_of_ten": 1.4, "in_ωB97M-V": {"set_by": "the saddle", "ΔH_kJ_per_mol": 168, "log10_of_the_prefactor_of_exp(−ΔH/RT)_per_s": 13.5}}, "400 °C": {"log10_of_the_rate_per_s": {"ωB97M-V": 0.5, "PBE0-D3(BJ)": 0.6, "r²SCAN-D4": 1.5, "ωB97M(2)": 0.3, "CCSD(T)": 0.4}, "spread_across_methods_in_powers_of_ten": 1.2, "in_ωB97M-V": {"set_by": "the saddle", "ΔH_kJ_per_mol": 168, "log10_of_the_prefactor_of_exp(−ΔH/RT)_per_s": 13.5}}}, "species": [{"species": "Be(NMe2)2", "name": "bis(dimethylamido)beryllium", "formula": "C4H12BeN2", "spin": "singlet", "starts_relaxed": {"by the learned potential": 32, "by DFT, until clearly higher": 1}, "in_PBE0-D3(BJ)": {"bonds_to_the_centre": [{"ligand": "NMe2", "count": 2, "distances_Å": {"Be–N": 1.507}, "bond_order": 0.5, "relaxed_force_constant_N_per_m": 437, "ligand's_intrinsic_charge_e": -0.78}], "angles_degrees": {"N–Be–N": [180]}, "centre's_charge_e": {"intrinsic": 1.57, "Bader": 1.69}, "dipole_moment_D": 0.0, "highest_filled_level_eV": -6.06, "orbital_gap_eV": 5.78, "zero_point_energy_kJ_per_mol": 436.4, "entropy_at_298_K_J_per_mol_K": 386, "strongest_harmonic_infrared_bands_[cm⁻¹,km/mol]": [[1223, 129], [1457, 176], [1572, 355], [2969, 441], [2999, 228]], "atoms_Å": "Be 0.000 0.000 0.000; C -1.626 1.568 1.291; N -1.257 0.270 0.787; C -2.231 -0.737 1.119; H -1.727 1.566 2.386; H -2.588 1.907 0.880; H -0.874 2.317 1.031; H -3.220 -0.501 0.700; H -2.358 -0.838 2.206; H -1.933 -1.714 0.730; C 2.521 -0.617 -0.195; N 1.257 -0.266 -0.789; C 1.334 -0.192 -2.225; H 2.880 -1.595 -0.548; H 3.303 0.118 -0.436; H 2.442 -0.669 0.893; H 0.366 0.073 -2.656; H 2.063 0.562 -2.555; H 1.642 -1.151 -2.666"}}, {"species": "BeH(NMe2)", "name": "(dimethylamido)hydridoberyllium", "formula": "C2H7BeN", "spin": "singlet", "starts_relaxed": {"by the learned potential": 24, "by DFT, until clearly higher": 1}, "in_PBE0-D3(BJ)": {"bonds_to_the_centre": [{"ligand": "H", "count": 1, "distances_Å": {"Be–H": 1.336}, "bond_order": 0.64, "relaxed_force_constant_N_per_m": 240, "ligand's_intrinsic_charge_e": -0.56}, {"ligand": "NMe2", "count": 1, "distances_Å": {"Be–N": 1.498}, "bond_order": 0.45, "relaxed_force_constant_N_per_m": 455, "ligand's_intrinsic_charge_e": -0.82}], "angles_degrees": {"H–Be–N": [180]}, "centre's_charge_e": {"intrinsic": 1.37, "Bader": 1.66}, "dipole_moment_D": 1.36, "highest_filled_level_eV": -6.39, "orbital_gap_eV": 6.12, "zero_point_energy_kJ_per_mol": 236.4, "entropy_at_298_K_J_per_mol_K": 297, "strongest_harmonic_infrared_bands_[cm⁻¹,km/mol]": [[565, 298], [1216, 77], [2146, 226], [2980, 166], [3015, 99]], "atoms_Å": "Be 0.000 0.000 0.000; H -0.867 0.035 1.016; C 2.394 0.156 -0.986; N 0.973 -0.038 -1.138; C 0.595 -0.266 -2.510; H 2.961 -0.719 -1.332; H 2.746 1.022 -1.563; H 2.658 0.327 0.060; H -0.484 -0.410 -2.602; H 0.871 0.582 -3.152; H 1.084 -1.159 -2.922"}}, {"species": "MeN=CH2", "name": "N-methylmethanimine", "formula": "C2H5N", "smiles": "C=NC", "spin": "singlet"}], "run_times": ["search over shapes, conformers and spins, with the learned potential OrbMol-v2, 3 runs (8 to 19 atoms): 23 to 99 s each on 4 vCPUs (AMD EPYC).", "PBE0-D3(BJ) relaxations and vibrations, in the DFT code (19 atoms): 77 s on 8 vCPUs (AMD EPYC).", "single points in four functionals, with PBE0's charges and bond orders, in the DFT code, 2 runs (19 atoms): 71 to 86 s each on 8 vCPUs (AMD EPYC).", "PBE0-D3(BJ) relaxations and vibrations, in the DFT code, 2 runs (8 to 11 atoms): 34 to 61 s each on 4 vCPUs (AMD EPYC).", "single points in four functionals, with PBE0's charges and bond orders, in the DFT code, 2 runs (8 to 11 atoms): 23 to 33 s each on 4 vCPUs (AMD EPYC).", "CCSD(T) in a triple-zeta basis, and MP2 in a quadruple-zeta one, in the DFT code, 2 runs (19 atoms): 125 to 168 s each on 16 vCPUs (AMD EPYC).", "CCSD(T) in a triple-zeta basis, and MP2 in a quadruple-zeta one, in the DFT code, 2 runs (8 to 11 atoms): 6 to 25 s each on 8 vCPUs (AMD EPYC).", "search for the saddle point, with the learned potential OrbMol-v2 (19 atoms): 321 s on 4 vCPUs (AMD EPYC).", "PBE0-D3(BJ) saddle search and vibrations, in the DFT code (19 atoms): 267 s on 8 vCPUs (AMD EPYC)."]}